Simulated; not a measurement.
{"formula": "Na3BiPu2Te6", "space_group": "C2/m", "property": "Bader charges", "method": {"name": "r²SCAN+rVV10, with Bader's analysis of the density", "program": "our DFT code", "known_error": "In our tests on over 100 crystals, our DFT code's and VASP's mean charges of an element differed by 0.01 e in the median, and by about 0.3 e at most, in perchlorates, where our DFT code's match a calculation with all the electrons."}, "notes": ["A Bader charge is not an oxidation state: in a salt it's usually smaller, and in an alloy it also counts how the atoms share the space.", "Our own script averages the atoms' charges, and gives any maximum of the density on a bond between two like atoms of a non-metal or metalloid to those atoms.", "The values leave out spin–orbit coupling.", "The remaining notes are on the crystal's structure and ground state.", "A partly filled 5f shell has several states in r²SCAN, and a calculation can end in one that is up to 0.1 eV per atom above the lowest, with another gap and another ranking of the magnetic orders.", "With moments on an open 5f shell, the gap in r²SCAN+rVV10 was typically one to two thirds of HSE06's in our tests, both without spin–orbit coupling, which may narrow them.", "r²SCAN+rVV10 can choose the wrong magnetic order, or give one to a crystal that really has none."], "caution": "The crystal's structure or ground state is in some doubt; see the notes after the results.", "structure": {"cell": {"a": 7.786, "b": 13.54, "c": 7.839, "beta": 109.41}, "sites": [["Na", "2a", 0, 0, 0], ["Na", "4g", 0, 0.3361, 0], ["Bi", "2d", 0, 0.5, 0.5], ["Pu", "4h", 0, 0.1669, 0.5], ["Te", "4i", 0.2473, 0, 0.7397], ["Te", "8j", 0.2467, 0.3342, 0.7403]], "relaxed_in": "r²SCAN+rVV10", "starting_structure": "a calculated one from the Alexandria database"}, "values": {"mean_charges_e": {"Na": 0.85, "Bi": 0.91, "Pu": 1.62, "Te": -1.12}, "mean_basin_volumes_Å3": {"Na": 10.2, "Bi": 26.1, "Pu": 23.4, "Te": 47.7}}, "ground_state": {"method": "r²SCAN+rVV10", "program": "our DFT code", "energy_above_hull_meV_per_atom": 4, "magnetic_order": "antiferromagnetic"}, "notes_on_the_results": {"notes": ["The remaining notes are on the crystal's structure and ground state.", "The ground state's moments on plutonium are the spins alone, without the orbital moments that spin–orbit coupling brings. The real moments on plutonium, and their order, may be quite different, or they may vanish.", "In its magnetic order, a distortion strains the crystal by up to 0.3% and shifts atoms by up to 0.01 Å, which is averaged out in the structure that is given.", "The ground state's band edges weren't searched for again with spin–orbit coupling, so its gap with that may be too wide."]}, "run_times": {"this_property": ["Our DFT code, r²SCAN+rVV10 single point with Bader charges, with its SCF unconverged (24 atoms, 64 k-points, spin-polarised): 9.1 min on 16 vCPUs (Intel Xeon).", "Our DFT code, r²SCAN+rVV10 single point with Bader charges (24 atoms, 64 k-points, spin-polarised): 14 min on 32 vCPUs (Intel Xeon).", "Together these used 9.6 vCPU-hours."]}}